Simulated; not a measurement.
{"formula": "AgMgVO4", "space_group": "Pnma", "property": "infrared spectrum", "method": {"name": "r²SCAN, from the harmonic vibrations at Γ and the Born charges", "program": "dft", "known_error": "In our tests of r²SCAN on 200 measured infrared and Raman lines of 41 crystals, half of the frequencies were within 1.6% and nine in ten within 7%, soft ones worst, but no intensity was compared with a measurement."}, "notes": ["By symmetry, the optical modes are 11Ag + 7B1g + 11B2g + 7B3g, seen in Raman spectra alone; 13B1u + 9B2u + 13B3u, seen in infrared spectra alone; and 10Au, seen in neither.", "Only a few kinds of bond are examined in naming a mode's motion, so it may also stretch others.", "The lines are at their harmonic, transverse frequencies. Stability away from Γ wasn't calculated. Intensities are areas, averaged over directions and for a mole of the formula as it's written. A relative one has the largest as 100, and is null where symmetry forbids the line. Brackets give the direction of the field that is absorbed. Only the main shares of the kinetic energy are given.", "The remaining notes are on the crystal's structure and ground state.", "r²SCAN puts Cu's and Ag's filled d levels too high, so such a compound's gap is typically 0.8 to 1.5 eV too narrow, and can close."], "structure": {"cell": {"a": 9.408, "b": 6.705, "c": 5.315}, "sites": [["Ag", "4c", 0.1507, 0.25, 0.4973], ["Mg", "4a", 0, 0, 0], ["V", "4c", 0.3218, 0.25, 0.023], ["O", "4c", 0.1348, 0.25, 0.0584], ["O", "4c", 0.3841, 0.25, 0.7141], ["O", "8d", 0.1144, 0.5516, 0.6833]], "relaxed_in": "r²SCAN", "starting_structure": "a calculated one from the Materials Project"}, "values": {"infrared_active_lines": 35, "strongest_line_cm-1": 824, "its_intensity_km_per_mol": 1265, "total_intensity_km_per_mol": 5048, "highest_polar_longitudinal_frequency_cm-1": 925, "lines": [{"frequency_cm-1": 47, "symmetry": "Au", "relative_intensity": null, "raman_active": false, "kinetic_energy": "Mg 45%, Ag 37%, O 18%"}, {"frequency_cm-1": 54, "symmetry": "B2u (∥ b)", "relative_intensity": 8, "raman_active": false, "kinetic_energy": "Mg 80%, O 17%", "motion": "stretches Mg–O"}, {"frequency_cm-1": 60, "symmetry": "Au", "relative_intensity": null, "raman_active": false, "kinetic_energy": "Ag 41%, Mg 41%", "motion": "stretches Mg–O"}, {"frequency_cm-1": 62, "symmetry": "Ag", "relative_intensity": null, "raman_active": true, "kinetic_energy": "Ag 95%"}, {"frequency_cm-1": 64, "symmetry": "B1g", "relative_intensity": null, "raman_active": true, "kinetic_energy": "Ag 81%"}, {"frequency_cm-1": 64, "symmetry": "B3g", "relative_intensity": null, "raman_active": true, "kinetic_energy": "Ag 76%"}, {"frequency_cm-1": 65, "symmetry": "B1u (∥ c)", "relative_intensity": 0, "raman_active": false, "kinetic_energy": "Ag 96%"}, {"frequency_cm-1": 75, "symmetry": "B2g", "relative_intensity": null, "raman_active": true, "kinetic_energy": "Ag 99%"}, {"frequency_cm-1": 86, "symmetry": "B3u (∥ a)", "relative_intensity": 1, "raman_active": false, "kinetic_energy": "Ag 43%, O 32%, V 17%"}, {"frequency_cm-1": 91, "symmetry": "Ag", "relative_intensity": null, "raman_active": true, "kinetic_energy": "Ag 84%"}, {"frequency_cm-1": 93, "symmetry": "B3u (∥ a)", "relative_intensity": 0, "raman_active": false, "kinetic_energy": "Ag 89%"}, {"frequency_cm-1": 98, "symmetry": "B2g", "relative_intensity": null, "raman_active": true, "kinetic_energy": "Ag 92%"}, {"frequency_cm-1": 99, "symmetry": "B2u (∥ b)", "relative_intensity": 0, "raman_active": false, "kinetic_energy": "Ag 44%, O 26%, Mg 19%"}, {"frequency_cm-1": 102, "symmetry": "B3u (∥ a)", "relative_intensity": 0, "raman_active": false, "kinetic_energy": "O 40%, V 32%, Ag 15%"}, {"frequency_cm-1": 124, "symmetry": "Au", "relative_intensity": null, "raman_active": false, "kinetic_energy": "O 77%, Mg 16%", "motion": "turns VO₄ groups"}, {"frequency_cm-1": 138, "symmetry": "B1u (∥ c)", "relative_intensity": 0, "raman_active": false, "kinetic_energy": "Ag 48%, O 26%, V 17%"}, {"frequency_cm-1": 144, "symmetry": "Ag", "relative_intensity": null, "raman_active": true, "kinetic_energy": "O 50%, V 36%", "motion": "shifts VO₄ groups"}, {"frequency_cm-1": 153, "symmetry": "Au", "relative_intensity": null, "raman_active": false, "kinetic_energy": "O 39%, V 36%, Mg 24%"}, {"frequency_cm-1": 153, "symmetry": "B3g", "relative_intensity": null, "raman_active": true, "kinetic_energy": "O 57%, V 27%, Ag 16%", "motion": "shifts VO₄ groups"}, {"frequency_cm-1": 158, "symmetry": "B1u (∥ c)", "relative_intensity": 1, "raman_active": false, "kinetic_energy": "O 47%, V 33%", "motion": "shifts VO₄ groups"}, {"frequency_cm-1": 166, "symmetry": "B2g", "relative_intensity": null, "raman_active": true, "kinetic_energy": "O 77%, V 20%"}, {"frequency_cm-1": 168, "symmetry": "B1g", "relative_intensity": null, "raman_active": true, "kinetic_energy": "O 83%", "motion": "turns VO₄ groups"}, {"frequency_cm-1": 176, "symmetry": "B3u (∥ a)", "relative_intensity": 13, "raman_active": false, "kinetic_energy": "Mg 82%", "motion": "stretches Mg–O"}, {"frequency_cm-1": 190, "symmetry": "B1u (∥ c)", "relative_intensity": 23, "raman_active": false, "kinetic_energy": "Mg 73%", "motion": "stretches Mg–O"}, {"frequency_cm-1": 200, "symmetry": "Ag", "relative_intensity": null, "raman_active": true, "kinetic_energy": "V 56%, O 40%", "motion": "shifts VO₄ groups"}, {"frequency_cm-1": 211, "symmetry": "B2u (∥ b)", "relative_intensity": 0, "raman_active": false, "kinetic_energy": "O 93%", "motion": "turns VO₄ groups"}, {"frequency_cm-1": 211, "symmetry": "B2g", "relative_intensity": null, "raman_active": true, "kinetic_energy": "O 55%, V 41%", "motion": "shifts VO₄ groups"}, {"frequency_cm-1": 215, "symmetry": "B3g", "relative_intensity": null, "raman_active": true, "kinetic_energy": "O 88%", "motion": "turns VO₄ groups"}, {"frequency_cm-1": 226, "symmetry": "B2g", "relative_intensity": null, "raman_active": true, "kinetic_energy": "O 51%, V 48%", "motion": "shifts VO₄ groups"}, {"frequency_cm-1": 234, "symmetry": "B1u (∥ c)", "relative_intensity": 0, "raman_active": false, "kinetic_energy": "O 82%, V 16%", "motion": "turns VO₄ groups"}, {"frequency_cm-1": 234, "symmetry": "B1g", "relative_intensity": null, "raman_active": true, "kinetic_energy": "O 52%, V 40%", "motion": "shifts VO₄ groups"}, {"frequency_cm-1": 243, "symmetry": "Au", "relative_intensity": null, "raman_active": false, "kinetic_energy": "Mg 60%, O 35%"}, {"frequency_cm-1": 251, "symmetry": "B2u (∥ b)", "relative_intensity": 5, "raman_active": false, "kinetic_energy": "Mg 80%"}, {"frequency_cm-1": 256, "symmetry": "Ag", "relative_intensity": null, "raman_active": true, "kinetic_energy": "O 90%", "motion": "turns VO₄ groups"}, {"frequency_cm-1": 266, "symmetry": "B3u (∥ a)", "relative_intensity": 0, "raman_active": false, "kinetic_energy": "O 73%, V 22%"}, {"frequency_cm-1": 270, "symmetry": "B2u (∥ b)", "relative_intensity": 5, "raman_active": false, "kinetic_energy": "O 56%, Mg 29%"}, {"frequency_cm-1": 271, "symmetry": "Au", "relative_intensity": null, "raman_active": false, "kinetic_energy": "O 58%, Mg 23%"}, {"frequency_cm-1": 276, "symmetry": "B1g", "relative_intensity": null, "raman_active": true, "kinetic_energy": "O 96%"}, {"frequency_cm-1": 283, "symmetry": "B1u (∥ c)", "relative_intensity": 0, "raman_active": false, "kinetic_energy": "Mg 74%, O 23%", "motion": "stretches Mg–O"}, {"frequency_cm-1": 289, "symmetry": "B3g", "relative_intensity": null, "raman_active": true, "kinetic_energy": "O 86%", "motion": "turns VO₄ groups"}, {"frequency_cm-1": 309, "symmetry": "Au", "relative_intensity": null, "raman_active": false, "kinetic_energy": "O 63%, Mg 30%"}, {"frequency_cm-1": 311, "symmetry": "B3u (∥ a)", "relative_intensity": 12, "raman_active": false, "kinetic_energy": "Mg 69%, O 28%", "motion": "stretches Mg–O"}, {"frequency_cm-1": 315, "symmetry": "B2u (∥ b)", "relative_intensity": 3, "raman_active": false, "kinetic_energy": "O 78%, Mg 15%", "motion": "bends VO₄ groups"}, {"frequency_cm-1": 323, "symmetry": "B2g", "relative_intensity": null, "raman_active": true, "kinetic_energy": "O 91%", "motion": "bends VO₄ groups"}, {"frequency_cm-1": 331, "symmetry": "B3u (∥ a)", "relative_intensity": 18, "raman_active": false, "kinetic_energy": "O 78%, Mg 19%", "motion": "bends VO₄ groups"}, {"frequency_cm-1": 342, "symmetry": "B3g", "relative_intensity": null, "raman_active": true, "kinetic_energy": "O 98%", "motion": "bends VO₄ groups"}, {"frequency_cm-1": 356, "symmetry": "Ag", "relative_intensity": null, "raman_active": true, "kinetic_energy": "O 97%", "motion": "bends VO₄ groups"}, {"frequency_cm-1": 356, "symmetry": "B1u (∥ c)", "relative_intensity": 5, "raman_active": false, "kinetic_energy": "Mg 63%, O 22%", "motion": "stretches Mg–O"}, {"frequency_cm-1": 362, "symmetry": "B1g", "relative_intensity": null, "raman_active": true, "kinetic_energy": "O 92%"}, {"frequency_cm-1": 369, "symmetry": "B3u (∥ a)", "relative_intensity": 0, "raman_active": false, "kinetic_energy": "O 62%, V 21%, Mg 16%", "motion": "bends VO₄ groups"}, {"frequency_cm-1": 373, "symmetry": "Ag", "relative_intensity": null, "raman_active": true, "kinetic_energy": "O 87%", "motion": "bends VO₄ groups"}, {"frequency_cm-1": 375, "symmetry": "B1g", "relative_intensity": null, "raman_active": true, "kinetic_energy": "O 96%", "motion": "bends VO₄ groups"}, {"frequency_cm-1": 379, "symmetry": "B2u (∥ b)", "relative_intensity": 11, "raman_active": false, "kinetic_energy": "O 76%, Mg 21%", "motion": "stretches Mg–O"}, {"frequency_cm-1": 379, "symmetry": "Au", "relative_intensity": null, "raman_active": false, "kinetic_energy": "O 76%, Mg 23%", "motion": "stretches Mg–O"}, {"frequency_cm-1": 387, "symmetry": "B1u (∥ c)", "relative_intensity": 8, "raman_active": false, "kinetic_energy": "O 95%", "motion": "bends VO₄ groups"}, {"frequency_cm-1": 403, "symmetry": "B2g", "relative_intensity": null, "raman_active": true, "kinetic_energy": "O 92%", "motion": "bends VO₄ groups"}, {"frequency_cm-1": 403, "symmetry": "B1u (∥ c)", "relative_intensity": 9, "raman_active": false, "kinetic_energy": "O 70%, V 17%", "motion": "bends VO₄ groups"}, {"frequency_cm-1": 406, "symmetry": "B3u (∥ a)", "relative_intensity": 1, "raman_active": false, "kinetic_energy": "Mg 56%, O 34%"}, {"frequency_cm-1": 412, "symmetry": "B3g", "relative_intensity": null, "raman_active": true, "kinetic_energy": "O 85%", "motion": "bends VO₄ groups"}, {"frequency_cm-1": 431, "symmetry": "Ag", "relative_intensity": null, "raman_active": true, "kinetic_energy": "O 93%", "motion": "bends VO₄ groups"}, {"frequency_cm-1": 438, "symmetry": "B2u (∥ b)", "relative_intensity": 1, "raman_active": false, "kinetic_energy": "O 48%, Mg 41%", "motion": "stretches Mg–O"}, {"frequency_cm-1": 444, "symmetry": "B2g", "relative_intensity": null, "raman_active": true, "kinetic_energy": "O 93%", "motion": "bends VO₄ groups"}, {"frequency_cm-1": 447, "symmetry": "Au", "relative_intensity": null, "raman_active": false, "kinetic_energy": "O 54%, Mg 38%", "motion": "stretches Mg–O"}, {"frequency_cm-1": 461, "symmetry": "B3u (∥ a)", "relative_intensity": 7, "raman_active": false, "kinetic_energy": "O 81%, Mg 16%", "motion": "bends VO₄ groups"}, {"frequency_cm-1": 488, "symmetry": "B1u (∥ c)", "relative_intensity": 10, "raman_active": false, "kinetic_energy": "O 63%, Mg 35%", "motion": "bends VO₄ groups"}, {"frequency_cm-1": 696, "symmetry": "Ag", "relative_intensity": null, "raman_active": true, "kinetic_energy": "O 63%, V 37%", "motion": "stretches V–O antisymmetrically"}, {"frequency_cm-1": 715, "symmetry": "B3u (∥ a)", "relative_intensity": 60, "raman_active": false, "kinetic_energy": "O 63%, V 36%", "motion": "stretches V–O antisymmetrically"}, {"frequency_cm-1": 718, "symmetry": "B1u (∥ c)", "relative_intensity": 20, "raman_active": false, "kinetic_energy": "O 78%, V 21%", "motion": "stretches V–O"}, {"frequency_cm-1": 729, "symmetry": "B2g", "relative_intensity": null, "raman_active": true, "kinetic_energy": "O 77%, V 23%", "motion": "stretches V–O"}, {"frequency_cm-1": 737, "symmetry": "Ag", "relative_intensity": null, "raman_active": true, "kinetic_energy": "O 76%, V 24%", "motion": "stretches V–O antisymmetrically"}, {"frequency_cm-1": 759, "symmetry": "B3u (∥ a)", "relative_intensity": 2, "raman_active": false, "kinetic_energy": "O 82%, V 17%", "motion": "stretches V–O"}, {"frequency_cm-1": 769, "symmetry": "B1u (∥ c)", "relative_intensity": 39, "raman_active": false, "kinetic_energy": "O 67%, V 31%", "motion": "stretches V–O antisymmetrically"}, {"frequency_cm-1": 797, "symmetry": "B2g", "relative_intensity": null, "raman_active": true, "kinetic_energy": "O 77%, V 23%", "motion": "stretches V–O antisymmetrically"}, {"frequency_cm-1": 824, "symmetry": "B2u (∥ b)", "relative_intensity": 100, "raman_active": false, "kinetic_energy": "O 71%, V 29%", "motion": "stretches V–O antisymmetrically"}, {"frequency_cm-1": 845, "symmetry": "Au", "relative_intensity": null, "raman_active": false, "kinetic_energy": "O 69%, V 31%", "motion": "stretches V–O antisymmetrically"}, {"frequency_cm-1": 849, "symmetry": "B3g", "relative_intensity": null, "raman_active": true, "kinetic_energy": "O 72%, V 28%", "motion": "stretches V–O antisymmetrically"}, {"frequency_cm-1": 867, "symmetry": "B1g", "relative_intensity": null, "raman_active": true, "kinetic_energy": "O 70%, V 30%", "motion": "stretches V–O antisymmetrically"}, {"frequency_cm-1": 871, "symmetry": "Ag", "relative_intensity": null, "raman_active": true, "kinetic_energy": "O 92%", "motion": "stretches V–O"}, {"frequency_cm-1": 883, "symmetry": "B1u (∥ c)", "relative_intensity": 21, "raman_active": false, "kinetic_energy": "O 88%", "motion": "stretches V–O"}, {"frequency_cm-1": 900, "symmetry": "B3u (∥ a)", "relative_intensity": 10, "raman_active": false, "kinetic_energy": "O 85%", "motion": "stretches V–O"}, {"frequency_cm-1": 909, "symmetry": "B2g", "relative_intensity": null, "raman_active": true, "kinetic_energy": "O 82%, V 18%", "motion": "stretches V–O"}]}, "ground_state": {"method": "r²SCAN", "program": "dft", "energy_above_hull_meV_per_atom": 11, "magnetic_order": "none"}, "notes_on_the_results": {"notes": ["The Born charges, as means over directions and each element's atoms, are 1.17 for Ag, 2.59 for Mg, 3.80 for V and −1.89 for O. A line's dipole needn't follow from the mean Born charges, since their principal values run from −3.34 to −1.05 for O."]}, "run_times": {"this_property": ["r²SCAN DFPT Γ-point phonons, permittivity and Born charges with their ground state (28 atoms, 48 k-points, further k-points of its own for the field's response): 2.2 min on 16 vCPUs (AMD EPYC)."]}}